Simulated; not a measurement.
{"formula": "CeRu2Si2", "space_group": "I4/mmm", "property": "relaxed structure and ground state", "method": {"name": "vdW-DF2", "program": "VASP 6.6.1", "in_general": "The crystal is relaxed with density functional theory in VASP, a plane-wave PAW code, using vdW-DF2, a nonlocal van der Waals functional, with spin. DFT starts from a learned potential's guess (PET-MAD or PET-OMat) where that lies near the starting structure, and from the starting structure too where the guess goes far. A few collinear magnetic orders are tried wherever a moment survives, and the relaxation keeps the starting symmetry unless such an order lowers it. All this is at 0 K, for perfectly ordered crystals, without zero-point energy, spin–orbit coupling or a Hubbard U. VASP gives the energies, forces and stresses, and our own optimiser moves the atoms and the cell, with the stress corrected for the finite cutoff.", "caveats": ["A partly filled f shell can have several states, which VASP didn't search, so this one may not be the lowest. We haven't tested this functional against measurements on such crystals."]}, "notes": ["Ce's 4f electrons are in the valence. Functionals often place such levels poorly, and we haven't tested vdW-DF2 on them.", "A partly filled f shell can have several states, which VASP didn't search, so this one may not be the lowest. We haven't tested this functional against measurements on such crystals."], "values": {"volume_Å3_per_atom": 18.63, "density_g_per_cm3": 7.1, "formation_energy_eV_per_atom": -0.733, "band_gap_eV": 0.0, "magnetic_order": "ferromagnetic", "net_spin_moment_μB_per_formula_unit": 0.96, "largest_atomic_spin_moment_μB": 0.87}, "structure": {"cell": {"a": 4.317, "c": 9.995}, "sites": [["Ce", "2a", 0, 0, 0], ["Ru", "4d", 0, 0.5, 0.25], ["Si", "4e", 0, 0, 0.3636]], "relaxed_in": "vdW-DF2", "starting_structure": "a measured one from the Crystallography Open Database", "before_relaxation": {"space_group": "I4/mmm", "cell": {"a": 4.185, "c": 9.794}, "sites": [["Ce", "2a", 0, 0, 0], ["Ru", "4d", 0, 0.5, 0.25], ["Si", "4e", 0, 0, 0.3684]]}}, "measured": ["Measured at an unlisted temperature: a = 4.185 Å and c = 9.794 Å (Lejay et al., Journal of Crystal Growth 130, 238, 1993; COD 1527725). The relaxed volume is 8.6% larger. In the measured cell, the relaxed fractional coordinates put every atom within 0.05 Å of its measured place."], "notes_on_the_results": {"notes": ["Relaxed CeRu₂Si₂: space group I4/mmm, 5 atoms in the primitive cell, 18.63 Å³ per atom, 7.10 g/cm³", "Neighbours: Ce has 8 Ru at 3.30 Å and 8 Si at 3.34 Å [2 more Si at 3.63 Å]. Ru has 4 Si at 2.44 Å, 4 Ru at 3.05 Å and 4 Ce at 3.30 Å. Si has 4 Ru at 2.44 Å, 1 Si at 2.73 Å and 4 Ce at 3.34 Å [1 more Ce at 3.63 Å].", "Formation energy: −0.733 eV per atom, from fcc Ce (space group Fm-3m), hcp Ru (space group P6_3/mmc) and Si (space group Fd-3m).", "Magnetism: ferromagnetic, with a net moment of 0.96 μB per formula unit (μ₀M = 0.120 T). The moments within atomic spheres, whose radii are about 0.4 of each atom's shortest bond and so grow with it, are Ce 0.87, Ru −0.03 μB.", "This is the lowest state found from six collinear starts. On the structure relaxed from parallel spins, rougher runs with fewer k-points give the states these energies in meV per Ce, by the share of Ce–Ce pairs that are opposed: parallel, 0; half at 4.32 Å and half at 5.86 Å, +3.4; none at 4.32 Å and all at 5.86 Å, +13.2; all at 4.32 Å and half at 5.86 Å, +14.9. With each relaxed and with the full k-points, the best other state lies 13.2 meV per Ce higher. The list leaves out the state without moments, which lies at +84.", "Band gap (vdW-DF2): none, so it is a metal. The density of states at the Fermi level, averaged over about 0.1 eV, is 1.15 per eV per atom. Its spin polarisation is 58%, in favour of the majority spin."]}, "run_times": {"this_calculation": ["VASP, vdW-DF2 single point, 21 runs: from 44 s (5 atoms, 256 k-points, light settings) to 53 min (10 atoms, 128 k-points, spin-polarised, light settings) on 16 vCPUs, summing to 3.6 h.", "VASP, vdW-DF2 single point (20 atoms, 128 k-points, spin-polarised, light settings): 31 min on 32 vCPUs (AMD EPYC).", "The learned potential PET-OMat, finite-difference Hessian to precondition DFT's relaxation, 4 runs: from 11 s (5 atoms) to 13 s (10 atoms) on 4 vCPUs (AMD EPYC), summing to 47 s.", "VASP, vdW-DF2 relaxation, 5 runs: from 2.4 min (5 atoms, 200 k-points, 4 steps) to 33 min (10 atoms, 120 k-points, spin-polarised, 3 steps) on 16 vCPUs, summing to 85 min.", "VASP, vdW-DF2 single point with band energies (5 atoms, 512 k-points, bands at 114 k-points, spin-polarised): 4.7 min on 16 vCPUs (AMD EPYC).", "Together these used 97 vCPU-hours."]}}